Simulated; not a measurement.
{"formula": "Pb2InPuBr8", "space_group": "P2/m", "property": "magnetic ground state among collinear orders", "method": {"name": "r²SCAN+rVV10", "program": "dft", "known_error": "On compounds of Ce, Yb and the actinides in our tests, it told rightly whether a magnet has a net moment or is an antiferromagnet in 29 of 41, and gave moments to 30 of 43 that have no magnetic order."}, "notes": ["The moments are spins alone, and a site's is that within a sphere whose radius is about 0.4 of its atom's shortest bond.", "The values with spin–orbit coupling rest on a further run, with no atom moved and the spins started along c. All the others leave it out. A small change in an actinide's spin doesn't show that the coupling matters little.", "A partly filled 5f shell has several states in r²SCAN, and a calculation can end in one that is up to 0.1 eV per atom above the lowest, with another gap and another ranking of the magnetic orders.", "The moments on plutonium are the spins alone, without the orbital moment, which opposes the spin and is usually as large or larger. The real moments on plutonium, and their order, may be quite different, or they may vanish. With five 5f electrons plutonium's real moment is about 1 μB at most, and with six it is zero, so a larger spin here doesn't mean a larger real moment.", "r²SCAN puts the filled 5f levels of plutonium too high and the empty ones too low, so the real gap may be much wider than r²SCAN's, as it was by 1.5 to 2 eV in our tests of three dioxides."], "caution": "Some of these results are doubtful; see the notes after them.", "values": {"magnetic_order": "ferromagnetic", "kind_of_order_is_decided_in_this_method": false, "net_moment_μB_per_formula_unit": 5.0, "magnetisation_T": 0.13, "site_moments_μB": {"Pu": 4.81}, "with_spin_orbit": {"sizes_of_spin_moments_μB": {"Pu": 4.63}, "net_spin_moment_μB_per_formula_unit": 4.84}, "without_it_on_the_same_k_points": {"sizes_of_spin_moments_μB": {"Pu": 4.81}, "net_spin_moment_μB_per_formula_unit": 5.0}}, "structure": {"cell": {"a": 6.844, "b": 9.074, "c": 7.063, "beta": 90.88}, "sites": [["Pb", "2i", 0, 0.247, 0], ["In", "1g", 0.5, 0, 0.5], ["Pu", "1h", 0.5, 0.5, 0.5], ["Br", "2m", 0.2436, 0, 0.8711], ["Br", "2n", 0.2655, 0.5, 0.841], ["Br", "4o", 0.2439, 0.275, 0.3593]], "relaxed_in": "r²SCAN+rVV10", "starting_structure": "a calculated one from the Alexandria database"}, "ground_state": {"method": "r²SCAN+rVV10", "program": "dft", "energy_above_hull_meV_per_atom": 69}, "notes_on_the_results": {"notes": ["By their coarse meshes of k-points, the list's energies can be several meV off.", "The magnetic order is undecided, since the lowest states are too close to rank with confidence. One of them has opposed spins and no net moment, and the values are for another.", "This is the lowest state found from nine collinear starts. The list's distances and energies, per Pu, are from rougher runs with fewer k-points, on the structure relaxed from parallel spins. With the two compared states relaxed and with the full k-points, the best other state (spins opposed in none of the pairs at 6.85 Å, all at 7.07 Å and none at 9.05 Å) lies 0.3 meV per Pu higher. The gap depends on the order: in r²SCAN+rVV10 and on the same k-points, another state, with opposed spins and no net moment, has a gap that is 0.09 eV wider. The list leaves out further states, from +4.9 up."]}}